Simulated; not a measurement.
{"formula": "InCl", "space_group": "Cmcm", "property": "Seebeck coefficient against doping and temperature", "of": {"carriers": "electrons"}, "method": {"name": "Boltzmann equation at a constant relaxation time, on r²SCAN's bands with spin–orbit coupling and without rVV10", "program": "The DFT code and BoltzTraP2 26.3.1", "known_error": "In our only tests with gaps over 1 eV in r²SCAN, on three oxides and TiCoSb, whose gaps reach 2.2 eV, it fell short of all 14 measured coefficients, typically by a third."}, "notes": ["BoltzTraP2 interpolated the bands from 359 k-points that symmetry leaves distinct, and misses further points near the edges by about 1 meV.", "Each mass is that of one parabolic band with as many electrons and the same conductivity or Seebeck coefficient.", "The values without an axis are for grains of all orientations side by side.", "While one sign of carrier conducts, the coefficient depends on how the relaxation time changes with energy, and not on its length. The second set of values has scattering in proportion to the density of states, which in doped crystals missed measurements by more, nearly always falling short, and sometimes had the wrong sign.", "The highest power factor is sought among the dopings of 10¹⁷ to 10²¹ per cm³ that give the coefficient the carriers' own sign, and leave the Fermi level within 0.5 eV of the gap.", "Doping only moves the Fermi level in the static crystal's bands, which is crude at 10²¹ per cm³. Phonon drag and polarons are left out, and whether the crystal can be so doped or so heated isn't calculated.", "The remaining notes are on the crystal's structure and ground state.", "The gap of a halide in r²SCAN+rVV10 is typically 25 to 35% too narrow, by our tests."], "caution": "Some of these results are doubtful; see the notes after them.", "structure": {"cell": {"a": 4.187, "b": 12.122, "c": 4.434}, "sites": [["In", "4c", 0, 0.1075, 0.25], ["Cl", "4c", 0, 0.3395, 0.25]], "relaxed_in": "r²SCAN+rVV10", "starting_structure": "a calculated one from the Materials Project"}, "values": {"net_doping_per_cm3": [1e+18, 1e+19, 1e+20, 1e+21], "seebeck_coefficient_microvolt_per_K": {"300 K": [-463, -272, -112, -30], "600 K": [-566, -369, -185, -60], "900 K": [-619, -427, -236, -88]}, "seebeck_coefficient_with_scattering_by_density_of_states_microvolt_per_K": {"300 K": [-388, -201, -71, -16], "600 K": [-496, -301, -129, -29], "900 K": [-549, -359, -174, -43]}, "seebeck_coefficient_by_axis_microvolt_per_K": {"a": {"300 K": [-457, -265, -109, -32], "600 K": [-562, -366, -184, -62], "900 K": [-618, -426, -237, -90]}, "b": {"300 K": [-456, -265, -107, -25], "600 K": [-558, -361, -177, -54], "900 K": [-614, -417, -227, -86]}, "c": {"300 K": [-476, -284, -118, -32], "600 K": [-576, -379, -192, -61], "900 K": [-623, -434, -242, -88]}}, "conductivity_over_relaxation_time_1e18_per_ohm_m_s": {"300 K": [0.074, 0.74, 7.5, 60], "600 K": [0.073, 0.73, 7.2, 59], "900 K": [0.07, 0.7, 6.8, 58]}, "conductivity_over_relaxation_time_by_axis_1e18_per_ohm_m_s": {"a": {"300 K": [0.081, 0.8, 7.7, 63], "600 K": [0.076, 0.76, 7.4, 63], "900 K": [0.073, 0.72, 7.0, 61]}, "b": {"300 K": [0.068, 0.67, 6.4, 43], "600 K": [0.063, 0.62, 6.0, 43], "900 K": [0.058, 0.57, 5.5, 42]}, "c": {"300 K": [0.074, 0.76, 8.3, 74], "600 K": [0.08, 0.8, 8.2, 73], "900 K": [0.08, 0.79, 7.9, 71]}}, "undoped_seebeck_coefficient_microvolt_per_K": {"600 K": -24, "900 K": -44}, "undoped_seebeck_coefficient_with_scattering_by_density_of_states_microvolt_per_K": {"600 K": 17, "900 K": 51}, "undoped_seebeck_coefficient_by_axis_microvolt_per_K": {"a": {"600 K": -8, "900 K": -34}, "b": {"600 K": -880, "900 K": -691}, "c": {"600 K": 263, "900 K": 156}}, "undoped_conductivity_over_relaxation_time_1e18_per_ohm_m_s": {"600 K": 0.0001, "900 K": 0.0077}, "undoped_conductivity_over_relaxation_time_by_axis_1e18_per_ohm_m_s": {"a": {"600 K": 0.00011, "900 K": 0.0081}, "b": {"600 K": 5e-05, "900 K": 0.0037}, "c": {"600 K": 0.00014, "900 K": 0.011}}, "undoped_carriers_of_each_sign_per_cm3": {"600 K": 700000000000000.0, "900 K": 5.7e+16}, "fermi_level_above_the_conduction_band_bottom_eV": {"300 K": [-0.07, 0.0, 0.1, 0.37], "600 K": [-0.2, -0.08, 0.07, 0.36], "900 K": [-0.36, -0.17, 0.02, 0.35]}, "conductivity_mass_in_electron_masses": {"300 K": [0.38, 0.38, 0.38, 0.47], "600 K": [0.39, 0.39, 0.39, 0.47], "900 K": [0.4, 0.41, 0.41, 0.49]}, "seebeck_mass_in_electron_masses": {"300 K": [0.79, 0.81, 0.89, 1.0], "600 K": [0.88, 0.88, 0.91, 1.0], "900 K": [0.92, 0.92, 0.94, 1.0]}, "highest_power_factor_over_relaxation_time_1e10_W_per_m_K2_s": {"300 K": 9.3, "600 K": 27, "900 K": 48}, "doping_at_that_power_factor_per_cm3": {"300 K": 9e+19, "600 K": 2e+20, "900 K": 4e+20}, "seebeck_coefficient_at_that_power_factor_microvolt_per_K": {"300 K": -116, "600 K": -131, "900 K": -133}, "gap_of_these_bands_eV": 1.15}, "ground_state": {"method": "r²SCAN+rVV10", "program": "dft", "energy_above_hull_meV_per_atom": 7, "magnetic_order": "none"}, "notes_on_the_results": {"notes": ["The bands have a gap of 1.15 eV, against a gap of 1.17 eV without spin–orbit coupling.", "Within 0.3 eV of their bottom, the conduction bands have minima at a point near k = (0.42, 0, 0) (2 valleys) and at a point near k = (0, 1, 0.33) (2 valleys, 0.04 eV higher). Here k is in the reciprocal axes of the conventional cell. Valleys with a barrier of under 15 meV between them count as one.", "The undoped values hang on the gap, and the coefficient above all on the assumption that electrons and holes have the same relaxation time. At 600 and 900 K the two sets disagree even in its sign, so the bands alone don't settle it. At 600 and 900 K they hold only for a perfect crystal, since a real one's defects can outnumber so few carriers. At 600 K the coefficient can be tens of μV/K off, since the sums count no state over 18 kT from the Fermi level. At 300 K the gap is too wide for the sums to give them.", "The remaining notes are on the crystal's structure and ground state.", "The crystal's relaxation began in space group Cmc2_1 with 4 atoms in the primitive cell, and ended within 0.03 Å of the higher symmetry of space group Cmcm."]}, "run_times": {"this_property": ["r²SCAN single point, 2 runs (4 atoms): 5 s (100 k-points) and 8 s (324 k-points) on 4 vCPUs (AMD EPYC).", "r²SCAN single point with band energies, 3 runs (4 atoms, 100 k-points): from 5 s (bands at 31 k-points) to 7 s (bands at 106 k-points) on 4 vCPUs (AMD EPYC), summing to 17 s.", "r²SCAN+SOC single point with band energies, 3 runs (4 atoms, 100 k-points): from 7 s (bands at 70 k-points) to 11 s (bands at 173 k-points) on 16 vCPUs (Intel Xeon), summing to 28 s.", "r²SCAN+SOC single point with band energies (4 atoms, 100 k-points, bands at 7 k-points): 15 s on 4 vCPUs (Intel Xeon).", "BoltzTraP2, band interpolation and Boltzmann transport (4 atoms, 3 bands, 359 irreducible k-points): 15 s on 4 vCPUs (AMD EPYC).", "BoltzTraP2, band interpolation and search for valleys (4 atoms, 3 bands, 359 irreducible k-points): 12 s on 4 vCPUs (AMD EPYC).", "Together these used 12 vCPU-minutes."]}}